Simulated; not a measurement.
{"series": "the step X–Y + H₂ → X–H + H–Y (X and Y are the bond's own atoms), at the bonds of one interface in a stack of monoclinic HfO₂(001) on amorphous SiO₂, at interface 1, monoclinic HfO₂(001) under amorphous SiO₂", "what_changes": "the bond", "about": "These values are gathered from the members' own records, and the series may have further members that aren't given here. A pair of members is compared in the methods that have both. The methods disagree on it if two put it in opposite orders, each by more than any stated margin, and it's otherwise too close to tell if one is within that margin. Signs are counted likewise. A percentage is null where the mean size is within the margin. Agreement between methods doesn't show that they're right.", "quantities": [{"quantity": "the barrier from the start, in eV", "methods_and_checks": ["Plane-wave PAW DFT, with waves that fade out about a cutoff of 510 eV and end at 561, the one k-point (¼, ¼, ¼) and 0.01 eV of Gaussian smearing. A learned potential proposed each route, and r²SCAN and HSE06 each relaxed its ends and its elastic band, unless a member's note says otherwise. The other hybrids are single points on HSE06's path, and the other functionals on r²SCAN's. Each member has its own lowest route, so the partner atoms can differ, as well as what the series changes. A route has a start and an end. Each is this route's own local minimum, with the reactants or the products side by side, and their lowest form can lie well under it. Against 10 measured activation energies of H₂'s reaction with dangling bonds and of the H's loss, with zero-point terms, HSE06 was 0.35 eV off on average (16% of their size). That missed our marks, but beat predicting no change between like cases. The others' mean misses were: HISS 0.36 eV (17%), r²SCAN 0.39 eV (18%). At the Si and Ge of a channel, its barriers counted from H₂ in the gas were on average 0.33 eV too low (21%), and its energies to free an H atom 0.48 eV too high (18%). Some of the measured barriers count from H₂ dissolved in the oxide, which could move that first error by 0.1 eV (6%) either way. Those are all in Si, SiGe, SiC or SiO₂, and no other material's, passivant's or step's energy was checked."], "members": [{"member": "one of the stack's own Hf–O bonds, at Hf47–O265, 0.3 Å into the monoclinic HfO₂ from interface 1, monoclinic HfO₂(001) under amorphous SiO₂", "HSE06": 1.67, "HISS": 1.78, "r²SCAN": 1.68, "r²SCAN+rVV10": 1.69, "RPBE": 1.68}, {"member": "one of the stack's own Si–O bonds, at Si171–O248, 0.6 Å into the amorphous SiO₂ from interface 1, monoclinic HfO₂(001) under amorphous SiO₂", "note": "In HSE06 and r²SCAN the step between the relaxed ends differs from its name, as O133–Si171 also forms and Si161–O249 also forms. In HSE06 and r²SCAN an atom over 5 Å away moves by over 0.4 Å between the ends, so the energies may include a change in the stack itself. In HSE06 the path passes a well of at least 0.33 eV, so it is more than one step, and only one of its tops was climbed. In r²SCAN the path passes a well of at least 0.29 eV, so it is more than one step, and only one of its tops was climbed.", "HSE06": 2.29, "HISS": 2.37, "r²SCAN": 2.34, "r²SCAN+rVV10": 2.29, "RPBE": 2.52}], "agreement": {"margin": 0.05, "all methods": {"on_each_member's_sign": {"agree": 2, "disagree": 0}, "on_each_pair's_order": {"agree": 1, "disagree": 0}}, "HISS against HSE06": {"on_each_member's_sign": {"agree": 2, "disagree": 0}, "on_each_pair's_order": {"agree": 1, "disagree": 0}, "mean_difference": 0.095, "mean_absolute_difference_as_percent_of_the_mean_size": 4.8, "mean_absolute_difference_in_changes_between_members_as_percent_of_their_mean_size": 4.8}, "r²SCAN against HSE06": {"on_each_member's_sign": {"agree": 2, "disagree": 0}, "on_each_pair's_order": {"agree": 1, "disagree": 0}, "mean_difference": 0.03, "mean_absolute_difference_as_percent_of_the_mean_size": 1.5, "mean_absolute_difference_in_changes_between_members_as_percent_of_their_mean_size": 6.5}, "r²SCAN+rVV10 against HSE06": {"on_each_member's_sign": {"agree": 2, "disagree": 0}, "on_each_pair's_order": {"agree": 1, "disagree": 0}, "mean_difference": 0.01, "mean_absolute_difference_as_percent_of_the_mean_size": 0.5, "mean_absolute_difference_in_changes_between_members_as_percent_of_their_mean_size": 3.2}, "RPBE against HSE06": {"on_each_member's_sign": {"agree": 2, "disagree": 0}, "on_each_pair's_order": {"agree": 1, "disagree": 0}, "mean_difference": 0.12, "mean_absolute_difference_as_percent_of_the_mean_size": 6.1, "mean_absolute_difference_in_changes_between_members_as_percent_of_their_mean_size": 35.5}}}, {"quantity": "the reverse barrier, in eV", "methods_and_checks": ["Plane-wave PAW DFT, with waves that fade out about a cutoff of 510 eV and end at 561, the one k-point (¼, ¼, ¼) and 0.01 eV of Gaussian smearing. A learned potential proposed each route, and r²SCAN and HSE06 each relaxed its ends and its elastic band, unless a member's note says otherwise. The other hybrids are single points on HSE06's path, and the other functionals on r²SCAN's. Each member has its own lowest route, so the partner atoms can differ, as well as what the series changes. A route has a start and an end. Each is this route's own local minimum, with the reactants or the products side by side, and their lowest form can lie well under it. Against 10 measured activation energies of H₂'s reaction with dangling bonds and of the H's loss, with zero-point terms, HSE06 was 0.35 eV off on average (16% of their size). That missed our marks, but beat predicting no change between like cases. The others' mean misses were: HISS 0.36 eV (17%), r²SCAN 0.39 eV (18%). At the Si and Ge of a channel, its barriers counted from H₂ in the gas were on average 0.33 eV too low (21%), and its energies to free an H atom 0.48 eV too high (18%). Some of the measured barriers count from H₂ dissolved in the oxide, which could move that first error by 0.1 eV (6%) either way. Those are all in Si, SiGe, SiC or SiO₂, and no other material's, passivant's or step's energy was checked."], "members": [{"member": "one of the stack's own Hf–O bonds, at Hf47–O265, 0.3 Å into the monoclinic HfO₂ from interface 1, monoclinic HfO₂(001) under amorphous SiO₂", "HSE06": 0.61, "HISS": 0.68, "r²SCAN": 0.54, "r²SCAN+rVV10": 0.53, "RPBE": 0.6}, {"member": "one of the stack's own Si–O bonds, at Si171–O248, 0.6 Å into the amorphous SiO₂ from interface 1, monoclinic HfO₂(001) under amorphous SiO₂", "note": "In HSE06 and r²SCAN the step between the relaxed ends differs from its name, as O133–Si171 also forms and Si161–O249 also forms. In HSE06 and r²SCAN an atom over 5 Å away moves by over 0.4 Å between the ends, so the energies may include a change in the stack itself. In HSE06 the path passes a well of at least 0.33 eV, so it is more than one step, and only one of its tops was climbed. In r²SCAN the path passes a well of at least 0.29 eV, so it is more than one step, and only one of its tops was climbed.", "HSE06": 1.26, "HISS": 1.33, "r²SCAN": 1.28, "r²SCAN+rVV10": 1.28, "RPBE": 1.03}], "agreement": {"margin": 0.05, "all methods": {"on_each_member's_sign": {"agree": 2, "disagree": 0}, "on_each_pair's_order": {"agree": 1, "disagree": 0}}, "HISS against HSE06": {"on_each_member's_sign": {"agree": 2, "disagree": 0}, "on_each_pair's_order": {"agree": 1, "disagree": 0}, "mean_difference": 0.07, "mean_absolute_difference_as_percent_of_the_mean_size": 7.5, "mean_absolute_difference_in_changes_between_members_as_percent_of_their_mean_size": 0.0}, "r²SCAN against HSE06": {"on_each_member's_sign": {"agree": 2, "disagree": 0}, "on_each_pair's_order": {"agree": 1, "disagree": 0}, "mean_difference": -0.025, "mean_absolute_difference_as_percent_of_the_mean_size": 4.8, "mean_absolute_difference_in_changes_between_members_as_percent_of_their_mean_size": 13.8}, "r²SCAN+rVV10 against HSE06": {"on_each_member's_sign": {"agree": 2, "disagree": 0}, "on_each_pair's_order": {"agree": 1, "disagree": 0}, "mean_difference": -0.03, "mean_absolute_difference_as_percent_of_the_mean_size": 5.3, "mean_absolute_difference_in_changes_between_members_as_percent_of_their_mean_size": 15.4}, "RPBE against HSE06": {"on_each_member's_sign": {"agree": 2, "disagree": 0}, "on_each_pair's_order": {"agree": 1, "disagree": 0}, "mean_difference": -0.12, "mean_absolute_difference_as_percent_of_the_mean_size": 12.8, "mean_absolute_difference_in_changes_between_members_as_percent_of_their_mean_size": 33.8}}}, {"quantity": "the reaction energy, in eV", "methods_and_checks": ["Plane-wave PAW DFT, with waves that fade out about a cutoff of 510 eV and end at 561, the one k-point (¼, ¼, ¼) and 0.01 eV of Gaussian smearing. A learned potential proposed each route, and r²SCAN and HSE06 each relaxed its ends and its elastic band, unless a member's note says otherwise. The other hybrids are single points on HSE06's path, and the other functionals on r²SCAN's. Each member has its own lowest route, so the partner atoms can differ, as well as what the series changes. A route has a start and an end. Each is this route's own local minimum, with the reactants or the products side by side, and their lowest form can lie well under it. Against 10 measured activation energies of H₂'s reaction with dangling bonds and of the H's loss, with zero-point terms, HSE06 was 0.35 eV off on average (16% of their size). That missed our marks, but beat predicting no change between like cases. The others' mean misses were: HISS 0.36 eV (17%), r²SCAN 0.39 eV (18%). At the Si and Ge of a channel, its barriers counted from H₂ in the gas were on average 0.33 eV too low (21%), and its energies to free an H atom 0.48 eV too high (18%). Some of the measured barriers count from H₂ dissolved in the oxide, which could move that first error by 0.1 eV (6%) either way. Those are all in Si, SiGe, SiC or SiO₂, and no other material's, passivant's or step's energy was checked."], "members": [{"member": "one of the stack's own Hf–O bonds, at Hf47–O265, 0.3 Å into the monoclinic HfO₂ from interface 1, monoclinic HfO₂(001) under amorphous SiO₂", "HSE06": 1.06, "HISS": 1.1, "r²SCAN": 1.15, "r²SCAN+rVV10": 1.17, "RPBE": 1.08}, {"member": "one of the stack's own Si–O bonds, at Si171–O248, 0.6 Å into the amorphous SiO₂ from interface 1, monoclinic HfO₂(001) under amorphous SiO₂", "note": "In HSE06 and r²SCAN the step between the relaxed ends differs from its name, as O133–Si171 also forms and Si161–O249 also forms. In HSE06 and r²SCAN an atom over 5 Å away moves by over 0.4 Å between the ends, so the energies may include a change in the stack itself. In HSE06 the path passes a well of at least 0.33 eV, so it is more than one step, and only one of its tops was climbed. In r²SCAN the path passes a well of at least 0.29 eV, so it is more than one step, and only one of its tops was climbed.", "HSE06": 1.03, "HISS": 1.04, "r²SCAN": 1.06, "r²SCAN+rVV10": 1.01, "RPBE": 1.5}], "agreement": {"margin": 0.05, "all methods": {"on_each_member's_sign": {"agree": 2, "disagree": 0}, "on_each_pair's_order": {"agree": 0, "disagree": 1}}, "HISS against HSE06": {"on_each_member's_sign": {"agree": 2, "disagree": 0}, "on_each_pair's_order": {"agree": 0, "disagree": 0, "too_close_to_tell": 1}, "mean_difference": 0.025, "mean_absolute_difference_as_percent_of_the_mean_size": 2.4, "mean_absolute_difference_in_changes_between_members_as_percent_of_their_mean_size": null}, "r²SCAN against HSE06": {"on_each_member's_sign": {"agree": 2, "disagree": 0}, "on_each_pair's_order": {"agree": 0, "disagree": 0, "too_close_to_tell": 1}, "mean_difference": 0.06, "mean_absolute_difference_as_percent_of_the_mean_size": 5.7, "mean_absolute_difference_in_changes_between_members_as_percent_of_their_mean_size": null}, "r²SCAN+rVV10 against HSE06": {"on_each_member's_sign": {"agree": 2, "disagree": 0}, "on_each_pair's_order": {"agree": 0, "disagree": 0, "too_close_to_tell": 1}, "mean_difference": 0.045, "mean_absolute_difference_as_percent_of_the_mean_size": 6.2, "mean_absolute_difference_in_changes_between_members_as_percent_of_their_mean_size": null}, "RPBE against HSE06": {"on_each_member's_sign": {"agree": 2, "disagree": 0}, "on_each_pair's_order": {"agree": 0, "disagree": 0, "too_close_to_tell": 1}, "mean_difference": 0.245, "mean_absolute_difference_as_percent_of_the_mean_size": 23.4, "mean_absolute_difference_in_changes_between_members_as_percent_of_their_mean_size": null}}}, {"quantity": "the top's height over the separated reactants, with the site neutral, any molecule in the gas and any carrier at the band edge of monoclinic HfO₂, in eV", "methods_and_checks": ["Plane-wave PAW DFT, with waves that fade out about a cutoff of 510 eV and end at 561, the one k-point (¼, ¼, ¼) and 0.01 eV of Gaussian smearing. A learned potential proposed each route, and r²SCAN and HSE06 each relaxed its ends and its elastic band, unless a member's note says otherwise. The other hybrids are single points on HSE06's path, and the other functionals on r²SCAN's. Each member has its own lowest route, so the partner atoms can differ, as well as what the series changes. A route has a start and an end. Each is this route's own local minimum, with the reactants or the products side by side, and their lowest form can lie well under it. Against 10 measured activation energies of H₂'s reaction with dangling bonds and of the H's loss, with zero-point terms, HSE06 was 0.35 eV off on average (16% of their size). That missed our marks, but beat predicting no change between like cases. The others' mean misses were: HISS 0.36 eV (17%), r²SCAN 0.39 eV (18%). At the Si and Ge of a channel, its barriers counted from H₂ in the gas were on average 0.33 eV too low (21%), and its energies to free an H atom 0.48 eV too high (18%). Some of the measured barriers count from H₂ dissolved in the oxide, which could move that first error by 0.1 eV (6%) either way. Those are all in Si, SiGe, SiC or SiO₂, and no other material's, passivant's or step's energy was checked."], "members": [{"member": "one of the stack's own Hf–O bonds, at Hf47–O265, 0.3 Å into the monoclinic HfO₂ from interface 1, monoclinic HfO₂(001) under amorphous SiO₂", "HSE06": 1.77, "HISS": 1.83, "r²SCAN": 1.7, "r²SCAN+rVV10": 1.6, "RPBE": 2.06}, {"member": "one of the stack's own Si–O bonds, at Si171–O248, 0.6 Å into the amorphous SiO₂ from interface 1, monoclinic HfO₂(001) under amorphous SiO₂", "note": "In HSE06 and r²SCAN the step between the relaxed ends differs from its name, as O133–Si171 also forms and Si161–O249 also forms. In HSE06 and r²SCAN an atom over 5 Å away moves by over 0.4 Å between the ends, so the energies may include a change in the stack itself. In HSE06 the path passes a well of at least 0.33 eV, so it is more than one step, and only one of its tops was climbed. In r²SCAN the path passes a well of at least 0.29 eV, so it is more than one step, and only one of its tops was climbed.", "HSE06": 2.31, "HISS": 2.37, "r²SCAN": 2.31, "r²SCAN+rVV10": 2.17, "RPBE": 2.66}], "agreement": {"margin": 0.05, "all methods": {"on_each_member's_sign": {"agree": 2, "disagree": 0}, "on_each_pair's_order": {"agree": 1, "disagree": 0}}, "HISS against HSE06": {"on_each_member's_sign": {"agree": 2, "disagree": 0}, "on_each_pair's_order": {"agree": 1, "disagree": 0}, "mean_difference": 0.06, "mean_absolute_difference_as_percent_of_the_mean_size": 2.9, "mean_absolute_difference_in_changes_between_members_as_percent_of_their_mean_size": 0.0}, "r²SCAN against HSE06": {"on_each_member's_sign": {"agree": 2, "disagree": 0}, "on_each_pair's_order": {"agree": 1, "disagree": 0}, "mean_difference": -0.035, "mean_absolute_difference_as_percent_of_the_mean_size": 1.7, "mean_absolute_difference_in_changes_between_members_as_percent_of_their_mean_size": 13.0}, "r²SCAN+rVV10 against HSE06": {"on_each_member's_sign": {"agree": 2, "disagree": 0}, "on_each_pair's_order": {"agree": 1, "disagree": 0}, "mean_difference": -0.155, "mean_absolute_difference_as_percent_of_the_mean_size": 7.6, "mean_absolute_difference_in_changes_between_members_as_percent_of_their_mean_size": 5.6}, "RPBE against HSE06": {"on_each_member's_sign": {"agree": 2, "disagree": 0}, "on_each_pair's_order": {"agree": 1, "disagree": 0}, "mean_difference": 0.32, "mean_absolute_difference_as_percent_of_the_mean_size": 15.7, "mean_absolute_difference_in_changes_between_members_as_percent_of_their_mean_size": 11.1}}}]}